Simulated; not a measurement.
{"formula": "NaLi2NpO4", "space_group": "I-4m2", "property": "Mössbauer parameters", "of": {"nucleus": "237Np"}, "method": {"name": "r²SCAN", "program": "dft", "known_error": "In our tests its isomer shifts missed 6 measured ones by 6 mm/s on average, of a range of 92."}, "notes": ["The parameters are for atoms at rest. They are calculated with harder PAW data than usual. Velocities are for the γ ray of 59.54 keV. They are calculated without the U, on the structure and in the magnetic order that r²SCAN+U gave. The coupling is eQVzz, for the ground level's tabulated quadrupole moment Q of +3886 mb (Stone, IAEA, INDC(NDS)-0833, 2021).", "The isomer shift is against NpAl₂, from the density at the nucleus by a straight line that is fitted to the measured shifts of 6 sites. So few sites, of which only one is in a metal, make the known error itself unsure. The one of Np(VI) was missed by 16 mm/s when it was left out of the fit. We haven't compared this nucleus's calculated couplings with measured ones.", "Spin–orbit coupling is left out, which can move the gradients at and beside Np. In our tests it moved some heavy elements' by next to nothing, and Bi's in Bi₂Se₃ by over half.", "The gradients are those of the magnetic state, whose order, uneven filling of the orbitals or slight distortion can give a site a gradient or an asymmetry that the structure's symmetry forbids.", "The remaining notes are on the crystal's structure and ground state.", "The ground state's moments on neptunium are the spins alone, without the orbital moments that spin–orbit coupling brings. The real moments on neptunium, and their order, may be quite different, or they may vanish.", "With spin–orbit coupling a gap in r²SCAN+U is usually too narrow, so it needn't be nearer the real one than the gap without.", "r²SCAN+U can choose the wrong magnetic order, or give one to a crystal that really has none."], "caution": "The crystal's structure or ground state is in some doubt; see the notes after the results.", "structure": {"cell": {"a": 4.541, "c": 8.877}, "sites": [["Na", "2a", 0, 0, 0], ["Li", "2b", 0, 0, 0.5], ["Li", "2c", 0, 0.5, 0.25], ["Np", "2d", 0, 0.5, 0.75], ["O", "4e", 0, 0, 0.2625], ["O", "4f", 0, 0.5, 0.5285]], "relaxed_in": "r²SCAN+U (U = 1 eV on Np)", "starting_structure": "a calculated one from the Alexandria database"}, "values": {"sites": {"Np": {"isomer_shift_mm_per_s": -35, "quadrupole_coupling_mm_per_s": null}}}, "ground_state": {"method": "r²SCAN+U", "program": "dft", "energy_above_hull_meV_per_atom": 41, "magnetic_order": "antiferromagnetic"}, "notes_on_the_results": {"notes": ["At Np the calculation gives a quadrupole coupling eQVzz of +43.52 mm/s, from Vzz = +22.2 towards a neighbouring O and η = 0.12, with Vzz in 10²¹ V/m².", "No quadrupole coupling is given as a value, since the f shell may be partly filled, and this calculation can't be relied on for which of its orbitals are filled.", "No hyperfine field is given, since at Np it usually comes mostly from the 5f electrons' orbital moment, which needs spin–orbit coupling.", "The remaining notes are on the crystal's structure and ground state.", "An order of the f orbitals strains the crystal by up to 0.5% and shifts atoms by up to 0.05 Å, which is averaged out in the structure that is given.", "The electrons with a U may settle in several states, and this is the lowest that a search found in this cell."]}, "run_times": {"this_property": ["r²SCAN single point (16 atoms, 48 k-points, spin-polarised): 46 s on 4 vCPUs (Intel Xeon).", "r²SCAN single point (16 atoms, 192 k-points, spin-polarised): 43 s on 16 vCPUs (Intel Xeon).", "r²SCAN single point with electric field gradients (16 atoms, 192 k-points, spin-polarised, 800 eV cutoff): 91 s on 16 vCPUs (Intel Xeon).", "Together these used 39 vCPU-minutes."]}}